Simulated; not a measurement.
{"formula": "LiTiIrSi", "space_group": "F-43m", "property": "relaxed structure and formation energy", "method": {"name": "r²SCAN", "program": "dft", "known_error": "On alloys and other crystals with few anions or none in our tests, it missed measured formation enthalpies by 0.05 eV per atom and volumes by 1.5% on average. Its competing phases and elements may have used any of our builds. Put on one zero, their energies agreed within 0.13 meV per atom in nine of ten, but about one magnetic run in fifty ended in another state."}, "notes": ["A learned potential took the relaxation's first steps, and DFT finished it. No distortion of lower symmetry was looked for, except any that an order of spins or orbitals brings, so the crystal may be unstable against one.", "The values with spin–orbit coupling rest on a further run, with no atom moved. All the others leave it out.", "The hull is built from a list of measured and predicted phases of these elements, in the same method. Most of those were relaxed by a learned potential and then loosely by DFT, which in a few left the potential's cell as it was.", "In our tests the cohesive energies of 22 transition metals missed by 0.4 eV per atom on average, and a compound carries its elements' errors in proportion.", "Our list of phases has no other structure of this formula, so none was compared.", "In an intermetallic compound, boride, carbide or silicide of a transition metal, the gap in r²SCAN can be too wide as well as too narrow."], "values": {"formation_energy_eV_per_atom": -0.917, "energy_above_hull_meV_per_atom": 0, "cohesive_energy_eV_per_atom": 5.43, "band_gap_eV": 1.22, "gap_is_direct": false, "least_direct_gap_eV": 1.9, "density_g_per_cm3": 8.65, "volume_Å3_per_atom": 13.2, "magnetic_order": "none", "formation_energy_with_spin_orbit_eV_per_atom": -0.912, "band_gap_with_spin_orbit_eV": 1.18, "least_direct_gap_with_spin_orbit_eV": 1.85, "dimensions_of_bonding": 3, "is_polar": false, "nearest_neighbours_Å": {"Li–Si": 2.58, "Li–Ti": 2.58, "Ti–Ir": 2.58}, "neighbours": {"Li": "4 Ti at 2.58 Å, 4 Si at 2.58 Å and 6 Ir at 2.98 Å", "Ti": "4 Ir at 2.58 Å, 4 Li at 2.58 Å and 6 Si at 2.98 Å", "Ir": "4 Ti at 2.58 Å, 4 Si at 2.58 Å and 6 Li at 2.98 Å", "Si": "4 Li at 2.58 Å, 4 Ir at 2.58 Å and 6 Ti at 2.98 Å"}, "lowest_mixture_of_other_formulas": [{"formula": "Li3IrSi", "space_group": "P2_13", "share_of_atoms": 0.417, "formation_energy_eV_per_atom": -0.54, "structure_is_from": "our own calculations"}, {"formula": "TiIrSi", "space_group": "Pnma", "share_of_atoms": 0.35, "formation_energy_eV_per_atom": -1.068, "structure_is_from": "the Materials Project"}, {"formula": "Ti5Si3", "space_group": "P6_3/mcm", "share_of_atoms": 0.133, "formation_energy_eV_per_atom": -0.802, "structure_is_from": "the Materials Project"}, {"formula": "TiIr", "space_group": "Cmmm", "share_of_atoms": 0.1, "formation_energy_eV_per_atom": -0.957, "structure_is_from": "OQMD"}], "energy_above_that_mixture_meV_per_atom": -116}, "structure": {"cell": {"a": 5.955}, "sites": [["Li", "4a", 0, 0, 0], ["Ti", "4c", 0.25, 0.25, 0.25], ["Ir", "4b", 0.5, 0.5, 0.5], ["Si", "4d", 0.75, 0.75, 0.75]], "relaxed_in": "r²SCAN", "before_relaxation": {"source": "a calculated one from the Open Quantum Materials Database", "space_group": "F-43m", "cell": {"a": 5.971}, "sites": [["Li", "4a", 0, 0, 0], ["Ti", "4c", 0.25, 0.25, 0.25], ["Ir", "4b", 0.5, 0.5, 0.5], ["Si", "4d", 0.75, 0.75, 0.75]]}}, "notes_on_the_results": {"notes": ["The formation energy is relative to bcc Li, ω-Ti (lower in r²SCAN than its usual form), fcc Ir and diamond Si.", "The relaxed crystal is itself among the listed phases, one from OQMD.", "No moments survive from a start with parallel spins.", "The band gap is indirect, from L to X. The least direct gap lies at a point near k = (0.54, 0.53, 0). Here k is in the reciprocal axes of the conventional cell."]}, "run_times": {"relaxation_and_ground_state": ["The learned potential PET-MAD, first guess at the structure, which DFT may not use (4 atoms): 15 s on 4 vCPUs (AMD EPYC).", "r²SCAN single point, 3 runs (4 atoms): from 3 s (5×5×5 k-mesh) to 7 s (6×6×6 k-mesh, spin-polarised) on 4 vCPUs (Intel Xeon), summing to 14 s.", "r²SCAN relaxation (4 atoms, 6×6×6 k-mesh, 2 steps): 6 s on 4 vCPUs (Intel Xeon).", "r²SCAN single point with band energies, 2 runs (4 atoms, 6×6×6 k-mesh): 3 s (bands at 21 k-points) and 6 s (bands at 47 k-points) on 4 vCPUs (Intel Xeon).", "r²SCAN+SOC single point with band energies (4 atoms, 5×5×5 k-mesh, bands at 10 k-points): 6 s on 4 vCPUs (Intel Xeon).", "Together these used 3.3 vCPU-minutes."]}}